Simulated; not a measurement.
{"formula": "Sc3Al", "space_group": "P6_3/mmc", "property": "a calculation that gave no result", "of": {"calculation": "magnetocrystalline anisotropy", "settings": {"functional": "r2SCAN", "self-consistent": false}}, "method": {"name": "magnetocrystalline anisotropy, for the crystal as relaxed in r²SCAN", "program": "dft"}, "notes": ["The remaining notes are on the crystal's structure and ground state.", "r²SCAN can give a metal moments that are too large, or that the real one lacks, and can choose the wrong order."], "structure": {"cell": {"a": 6.29, "c": 10.204}, "sites": [["Sc", "6g", 0.5, 0, 0], ["Sc", "6h", 0.8376, 0.6752, 0.25], ["Al", "2a", 0, 0, 0], ["Al", "2c", "1/3", "2/3", 0.25]], "relaxed_in": "r²SCAN", "starting_structure": "a calculated one from the Alexandria database"}, "ground_state": {"method": "r²SCAN", "program": "dft", "energy_above_hull_meV_per_atom": 18, "magnetic_order": "ferromagnetic"}, "notes_on_the_results": {"notes": ["The anisotropy is not settled, since the spins' response to spin–orbit coupling could not be solved.", "The remaining notes are on the crystal's structure and ground state.", "The crystal lies 18 meV per atom above another structure of this formula, one from the Materials Project in space group P6_3/mmc too but with its atoms arranged differently."]}, "run_times": {"this_calculation": ["r²SCAN single point with force-theorem magnetic anisotropy, stopped by an error (16 atoms, 144 k-points, spin-polarised): 26 s on 16 vCPUs (AMD EPYC)."]}}